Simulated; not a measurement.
{"material": "amorphous Si₆₄Ba₃₆ oxynitride with 49% N", "family": "silicate glasses and oxynitrides", "design": {"base": "Si", "second": "Ba", "second_percent": 36, "third": null, "third_percent": 0, "fourth": null, "fourth_percent": 0, "nitrogen": 49}, "nominal_atomic_percent": {"Ba": 15.54, "N": 27.85, "O": 28.99, "Si": 27.62}, "method": "One cell of this glass, which learned potentials quenched from the melt and DFT then relaxed. One cell's values scatter about the glass's. Springs kept the hot anions from pairing. So fast a quench leaves more disorder than a real glass has, and the composition may really crystallise or unmix. VASP then calculated the cells in r²SCAN+rVV10 at one k-point, without spin. A cell counts as relaxed if no force is over 0.15 eV/Å. A learned potential proposes how the ions follow a strain or a field, and directions in which it slides are pinned. That can leave one cell's modulus a fifth too high. The moduli are Voigt's averages, an upper bound. Neighbours are counted within 1.32 times the cation's usual distance to its three nearest anions, and their means are over the cations. The mean bond length averages each kind of bond's median. The formation energy is from the elements' crystals and molecules, whose runs had their own cutoff and k-meshes, with no correction. The electrons' responses are plain r²SCAN's. The spectrum is of independent electrons on a finer mesh, with the empty bands raised by HSE06's shift. Tauc's line is fitted where α is 30,000 to 200,000 per cm, and no gap is given where it ends well below the cells' lowest transitions. The index is at 633 nm, from ε∞ in a finite field, with that spectrum's dispersion.", "check_against_measurements": {"summary": "Against measurements on dense films and bulk glasses of oxides and oxynitrides, this method's mean error, and its root-mean-square error in a change, were: density 1% low and 5% (45 cases); Young's modulus 18% low and 21% (29 cases); index 1% high and 3% (34 cases); dielectric constant κ 3% low and 37% (76 cases); Tauc gap 13% low and 23% (31 cases, and 1 with no value). Over amorphous materials of all sorts, they were 1% high and 2% for 50 bond lengths, and 1% high and 13% for 53 coordination numbers. No formation energy or thermal conductivity was compared.", "properties": {"density": {"bar": "met", "least_change_taken_as_resolved": "12%"}, "Young's modulus": {"bar": "missed, with an error in a change of 21% (23% among films), against a bar of 11% and 64% for predicting no change", "least_change_taken_as_resolved": "26%"}, "refractive index": {"bar": "missed, with an error in a change of 4.1% among films, against a bar of 3.5% and 19% for predicting no change", "least_change_taken_as_resolved": "7%"}, "dielectric constant κ": {"bar": "missed, with an error in a change of 37% (45% among films), against a bar of 15% and 90% for predicting no change", "least_change_taken_as_resolved": "57%"}, "Tauc gap": {"bar": "missed, with an error in a change of 23%, against a bar of 9% and 39% for predicting no change", "least_change_taken_as_resolved": "26%"}, "mean bond length": {"bar": "missed, with an error in a change of 2.7% among films, against a bar of 2% and 22% for predicting no change", "least_change_taken_as_resolved": "4%"}, "mean coordination number": {"bar": "missed, with an error in a change of 13% (15% among films), against a bar of 10% and 69% for predicting no change", "least_change_taken_as_resolved": "17%"}}}, "atoms_in_the_cell": {"Ba": 15, "N": 28, "O": 29, "Si": 28}, "density_g_per_cm3": 3.957, "youngs_modulus_gpa": 74.602, "mean_coordination": 5.349, "mean_bond_length_angstrom": 2.322, "formation_energy_ev_per_atom": -2.113, "bulk_modulus_gpa": 60.516, "shear_modulus_gpa": 28.814, "failures": [], "structure_from_the_learned_potential": {"cubic_cell_side_angstrom": 11.625, "positions_angstrom": {"Ba": [[8.282, 9.888, 10.148], [8.476, 5.494, 8.566], [10.9, 4.75, 0.696], [8.933, 3.402, 4.4], [0.394, 3.526, 7.769], [0.859, 10.846, 4.591], [0.029, 1.176, 10.888], [2.929, 1.786, 2.027], [4.205, 5.136, 9.0], [5.743, 1.33, 10.39], [5.979, 7.721, 6.427], [3.086, 6.875, 2.194], [3.996, 1.41, 6.323], [9.712, 10.629, 2.622], [2.663, 8.392, 9.272]], "N": [[9.102, 7.849, 6.51], [10.678, 8.545, 10.154], [10.098, 3.582, 9.817], [9.781, 1.616, 1.466], [2.204, 10.723, 6.911], [8.101, 0.802, 3.81], [10.736, 8.179, 1.362], [2.167, 5.61, 4.914], [9.995, 10.24, 8.057], [11.103, 1.569, 4.11], [3.646, 10.549, 4.659], [7.528, 2.933, 8.817], [8.295, 5.237, 1.421], [2.152, 2.716, 4.827], [9.357, 10.659, 5.684], [3.868, 4.119, 3.17], [8.693, 1.186, 6.746], [7.718, 2.816, 11.574], [0.554, 3.111, 2.36], [0.891, 10.61, 9.342], [7.083, 0.317, 1.221], [11.55, 0.755, 7.227], [6.62, 2.848, 2.512], [3.19, 8.12, 6.255], [5.784, 4.863, 1.319], [8.88, 0.872, 10.476], [6.571, 2.728, 6.127], [7.391, 9.677, 7.681]], "O": [[10.093, 6.04, 4.748], [6.808, 7.154, 11.551], [0.497, 6.941, 5.952], [1.139, 7.145, 11.339], [5.525, 7.804, 9.348], [4.108, 7.709, 11.559], [10.671, 8.489, 4.074], [5.96, 9.7, 11.343], [6.243, 7.17, 2.462], [2.059, 1.302, 8.583], [2.293, 6.101, 7.744], [0.486, 0.372, 1.829], [6.604, 11.3, 5.67], [3.139, 1.473, 11.057], [4.905, 10.268, 2.015], [4.207, 2.654, 8.907], [8.219, 7.89, 3.991], [7.429, 9.404, 1.897], [5.395, 0.562, 3.444], [6.28, 5.316, 7.041], [11.531, 4.176, 4.946], [4.214, 4.133, 5.929], [5.995, 9.3, 4.061], [0.326, 6.339, 3.1], [1.904, 3.561, 9.887], [6.298, 0.632, 7.979], [4.789, 10.161, 7.151], [6.231, 4.792, 4.354], [1.375, 8.748, 2.883]], "Si": [[4.94, 10.582, 3.678], [6.816, 1.169, 2.838], [6.998, 8.417, 3.137], [2.165, 6.763, 6.246], [8.133, 0.235, 5.35], [7.315, 2.009, 7.448], [5.524, 8.026, 10.932], [3.382, 9.797, 6.177], [0.613, 2.869, 4.124], [8.897, 9.445, 6.919], [0.006, 7.948, 2.798], [5.495, 4.179, 2.94], [3.063, 4.161, 4.675], [2.837, 2.272, 9.692], [11.173, 9.717, 9.116], [9.571, 7.554, 4.941], [10.056, 0.1, 7.012], [7.271, 3.858, 1.186], [5.879, 4.219, 5.908], [6.888, 6.185, 1.274], [6.291, 10.802, 7.193], [1.262, 11.599, 7.948], [8.73, 2.622, 9.992], [0.285, 5.802, 4.718], [8.494, 1.335, 0.454], [6.298, 10.391, 1.179], [11.464, 8.019, 11.535], [11.219, 1.656, 2.385]]}}, "structure_relaxed_by_dft": {"cubic_cell_side_angstrom": 11.582, "positions_angstrom": {"Ba": [[8.236, 9.888, 10.102], [8.468, 5.541, 8.548], [10.865, 4.764, 0.69], [8.891, 3.42, 4.228], [0.455, 3.6, 7.742], [0.856, 10.775, 4.585], [0.068, 1.292, 10.822], [2.923, 1.716, 2.031], [4.277, 5.139, 8.955], [5.729, 1.327, 10.368], [5.975, 7.699, 6.429], [3.047, 6.813, 2.127], [4.007, 1.394, 6.306], [9.679, 10.599, 2.64], [2.627, 8.372, 9.237]], "N": [[9.078, 7.819, 6.516], [10.634, 8.541, 10.131], [10.07, 3.632, 9.8], [9.716, 1.694, 1.497], [2.186, 10.68, 6.915], [8.061, 0.795, 3.782], [10.634, 8.141, 1.38], [2.142, 5.569, 4.907], [9.976, 10.234, 8.029], [11.068, 1.514, 4.092], [3.607, 10.482, 4.653], [7.511, 2.946, 8.777], [8.25, 5.193, 1.446], [2.138, 2.674, 4.842], [9.343, 10.628, 5.65], [3.824, 4.073, 3.153], [8.667, 1.2, 6.713], [7.687, 2.807, 11.504], [0.562, 3.101, 2.364], [0.897, 10.625, 9.354], [7.06, 0.304, 1.205], [11.518, 0.804, 7.216], [6.549, 2.81, 2.464], [3.176, 8.066, 6.296], [5.729, 4.839, 1.273], [8.895, 0.881, 10.436], [6.549, 2.712, 6.064], [7.383, 9.657, 7.658]], "O": [[10.041, 5.988, 4.753], [6.814, 7.12, 11.498], [0.482, 6.892, 5.963], [1.106, 7.095, 11.349], [5.577, 7.76, 9.267], [4.101, 7.625, 11.442], [10.627, 8.442, 4.079], [5.928, 9.64, 11.289], [6.186, 7.136, 2.45], [2.072, 1.334, 8.546], [2.271, 6.017, 7.741], [0.455, 0.367, 1.763], [6.581, 11.259, 5.653], [3.152, 1.461, 11.025], [4.877, 10.212, 2.003], [4.219, 2.672, 8.881], [8.171, 7.818, 3.997], [7.408, 9.346, 1.885], [5.353, 0.548, 3.438], [6.299, 5.296, 6.987], [11.477, 4.128, 4.944], [4.203, 4.123, 5.904], [5.978, 9.265, 4.056], [0.306, 6.292, 3.094], [1.902, 3.562, 9.896], [6.277, 0.655, 7.952], [4.768, 10.127, 7.142], [6.196, 4.78, 4.293], [1.356, 8.708, 2.849]], "Si": [[4.903, 10.523, 3.672], [6.772, 1.147, 2.816], [6.966, 8.366, 3.132], [2.152, 6.706, 6.25], [8.108, 0.243, 5.328], [7.299, 2.031, 7.404], [5.533, 7.976, 10.856], [3.36, 9.744, 6.185], [0.608, 2.823, 4.128], [8.89, 9.426, 6.894], [11.567, 7.9, 2.79], [5.444, 4.147, 2.895], [3.039, 4.124, 4.662], [2.851, 2.286, 9.667], [11.129, 9.746, 9.124], [9.529, 7.511, 4.945], [10.033, 0.131, 6.977], [7.221, 3.828, 1.162], [5.87, 4.208, 5.853], [6.849, 6.151, 1.269], [6.273, 10.772, 7.18], [1.255, 0.001, 7.936], [8.71, 2.648, 9.948], [0.272, 5.758, 4.716], [8.477, 1.341, 0.452], [6.274, 10.335, 1.169], [11.391, 7.99, 11.519], [11.181, 1.653, 2.367]]}}, "run_times": ["melt and quench on the learned potential PET-MAD-S 1.6 (with VASP's single points, to correct its pressure), 6 runs (99 to 102 atoms): 5,665 to 8,464 s each on 4 vCPUs (AMD EPYC).", "r²SCAN+rVV10 relaxation in VASP, 6 runs (99 to 102 atoms): 362 to 2,403 s each on 16 vCPUs (AMD EPYC).", "r²SCAN response to a field in VASP, 4 runs (99 to 102 atoms): 1,705 to 1,899 s each on 16 vCPUs (AMD EPYC).", "r²SCAN+rVV10 force constants in VASP, 4 runs (99 to 102 atoms): 502 to 885 s each on 16 vCPUs (AMD EPYC, Intel Xeon).", "r²SCAN+rVV10 elastic constants in VASP, 6 runs (99 to 102 atoms): 849 to 1,385 s each on 16 vCPUs (AMD EPYC, Intel Xeon).", "HSE06 levels in VASP, 4 runs (99 to 102 atoms): 196 to 296 s each on 16 vCPUs (AMD EPYC, Intel Xeon).", "r²SCAN optical spectrum in VASP, 4 runs (99 to 102 atoms): 685 to 1,189 s each on 16 vCPUs (AMD EPYC)."]}